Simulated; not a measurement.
{"formula": "Li2AgP4O12", "space_group": "P-1", "property": "relaxed structure and formation energy", "method": {"name": "r²SCAN", "program": "dft", "known_error": "On oxides and halides in our tests, it missed measured formation enthalpies by 0.07 eV per atom and volumes by 1% on average. Its competing phases and elements may have used any of our builds. Put on one zero, their energies agreed within 0.13 meV per atom in nine of ten, but about one magnetic run in fifty ended in another state."}, "notes": ["A learned potential took the relaxation's first steps, and DFT finished it. No distortion of lower symmetry was looked for, except any that an order of spins or orbitals brings, so the crystal may be unstable against one.", "The hull is built from a list of measured and predicted phases of these elements, in the same method. Most of those were relaxed by a learned potential and then loosely by DFT, which in a few left the potential's cell as it was.", "In our tests the cohesive energies of 22 transition metals missed by 0.4 eV per atom on average, and a compound carries its elements' errors in proportion.", "A label such as P1 counts that element's sites, in the structure's order.", "The formation energy is relative to bcc Li, fcc Ag, black P (measured enthalpies usually start from red P or else from white P, which lies higher) and O₂ molecules.", "Our list of phases has no other structure of this formula, so none was compared.", "Its gap is called direct or indirect in the zone of the magnetic cell, which is twice as large as the crystal's primitive cell and folds its bands.", "r²SCAN can choose the wrong magnetic order, or give one to a crystal that really has none."], "caution": "Some of these results are doubtful; see the notes after them.", "values": {"formation_energy_eV_per_atom": -2.151, "energy_above_hull_meV_per_atom": 0, "cohesive_energy_eV_per_atom": 4.97, "band_gap_eV": 1.05, "gap_is_direct": false, "least_direct_gap_eV": 1.09, "density_g_per_cm3": 3.08, "volume_Å3_per_atom": 12.4, "magnetic_order": "antiferromagnetic", "kind_of_order_is_decided_in_this_method": true, "net_moment_μB_per_formula_unit": 0.0, "dimensions_of_bonding": 3, "is_polar": false, "nearest_neighbours_Å": {"P–O": 1.47, "Li–O": 1.94, "Ag–O": 2.11}, "neighbours": {"Li": "5 O at 1.94 to 2.19 Å", "Ag": "4 O (2 at 2.11 and 2 at 2.12 Å) [AgO₄ square, angles 84 to 96°]", "P1 and P2": "4 O at 1.47 to 1.61 Å", "O1 and O5": "2 P at 1.59 to 1.61 Å (133 to 144° apart)", "O2 and O3": "1 P at 1.51 to 1.52 Å, 1 Ag at 2.11 to 2.12 Å and 1 Li at 2.17 to 2.19 Å", "O4": "1 P at 1.47 Å and 2 Li at 1.94 and 2.07 Å", "O6": "1 P at 1.47 Å and 1 Li at 1.94 Å"}, "shortest_distances_of_other_pairs_Å": {"Li–Li": 2.81, "Li–Ag": 3.22}, "lowest_mixture_of_other_formulas": [{"formula": "LiPO3", "space_group": "P2/c", "share_of_atoms": 0.526, "formation_energy_eV_per_atom": -2.458}, {"formula": "AgP2O6", "space_group": "C2/c", "share_of_atoms": 0.474, "formation_energy_eV_per_atom": -1.801, "structure_is_from": "OQMD"}], "energy_above_that_mixture_meV_per_atom": -4}, "structure": {"cell": {"a": 5.177, "b": 7.131, "c": 7.178, "alpha": 107.04, "beta": 94.04, "gamma": 108.88}, "sites": [["Li", "2i", 0.3449, 0.2833, 0.44], ["Ag", "1a", 0, 0, 0], ["P", "2i", 0.1418, 0.5805, 0.7734], ["P", "2i", 0.335, 0.7898, 0.2039], ["O", "2i", 0.0406, 0.6499, 0.2327], ["O", "2i", 0.0406, 0.2898, 0.2157], ["O", "2i", 0.304, 0.9953, 0.2086], ["O", "2i", 0.3024, 0.5571, 0.612], ["O", "2i", 0.3523, 0.6677, 0.9805], ["O", "2i", 0.4276, 0.1963, 0.6617]], "relaxed_in": "r²SCAN", "before_relaxation": {"source": "a guess, made by putting other elements into another crystal's structure, and relaxing or resizing it with learned potentials", "space_group": "P-1", "cell": {"a": 5.286, "b": 7.14, "c": 7.186, "alpha": 107.83, "beta": 93.62, "gamma": 107.35}, "sites": [["Li", "2i", 0.3583, 0.2873, 0.4381], ["Ag", "1a", 0, 0, 0], ["P", "2i", 0.1395, 0.5778, 0.7758], ["P", "2i", 0.3173, 0.7867, 0.2059], ["O", "2i", 0.0263, 0.6509, 0.2273], ["O", "2i", 0.049, 0.2974, 0.2122], ["O", "2i", 0.2897, 0.9945, 0.215], ["O", "2i", 0.2984, 0.5554, 0.6137], ["O", "2i", 0.3446, 0.6691, 0.9818], ["O", "2i", 0.4596, 0.208, 0.6587]]}}, "notes_on_the_results": {"notes": ["The lowest orders that were compared lie within 1 meV per magnetic atom of each other, so in this method the crystal would order only below about 10 K, if at all, unless other pairs of spins couple more strongly.", "Through its 5 O, Li shares edges with 1 Li and 1 Ag, and corners with 5 P. Through its 4 O, Ag shares edges with 2 Li, and corners with 4 P. Through its 4 O, P1 shares corners with 3 Li, 1 Ag and 2 P (P–O–P 133 to 144°). Through its 4 O, P2 shares corners with 2 Li, 1 Ag and 2 P (P–O–P 133 to 144°).", "Without a U, the gap in r²SCAN of a compound with moments on an open d shell can be several times too narrow."]}, "run_times": {"relaxation_and_ground_state": ["The learned potential PET-MAD, first guess at the structure, which DFT may not use (19 atoms): 13 s on 4 vCPUs (Intel Xeon).", "r²SCAN single point, 16 runs (spin-polarised): from 5 s (19 atoms, 60 k-points, light settings) to 41 s (38 atoms, 105 k-points) on 16 vCPUs, summing to 3.9 min.", "r²SCAN single point (19 atoms, 60 k-points, light settings): 16 s on 4 vCPUs (Intel Xeon).", "r²SCAN relaxation (19 atoms, 80 k-points, spin-polarised, 10 steps): 27 s on 16 vCPUs (AMD EPYC).", "r²SCAN single point with band energies, 2 runs (38 atoms, 105 k-points, spin-polarised): 63 s (bands at 67 k-points) and 2.5 min (bands at 111 k-points) on 16 vCPUs (Intel Xeon).", "Together these used 2.1 vCPU-hours."]}}